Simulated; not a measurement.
{"formula": "SrFe2As2", "space_group": "I4/mmm", "property": "surface energy and work function", "of": {"face": "(1 0 3)", "termination": "Fe, with As at 0.48 Å beneath it as cut"}, "method": {"name": "r²SCAN on a slab", "program": "dft", "known_error": "In our r²SCAN tests on four faces of Fe and Ni, work functions were 0.25 to 1.0 eV too low, and Fe's mean surface energy matched measurement; other magnets' are untested."}, "notes": ["The slab was started in the crystal's magnetic order, and no other was tried at the face.", "The surface stress is rough: in our test on one face of a metal, it went from 0.8 to 1.9 N/m with the mesh and the thickness.", "The moments are sizes, for each element's outermost atoms, however deep those lie. Each is within a sphere whose radius is about 0.4 of its atom's shortest bond, so a change in that bond at the face changes the value by that alone.", "The cut breaks 11.6 Sr–As (3.27 to 3.36 Å), 5.8 Fe–As (2.43 Å) and 5.8 Fe–Fe (2.75 to 2.87 Å) bonds per nm², for the two new faces together.", "The slab is bare and stoichiometric. A learned potential (PET-OMat) chose its cut and starting positions, from which r²SCAN relaxed it. A reconstruction may have been missed, and no other thickness was tried.", "The remaining notes are on the crystal's structure and ground state.", "In square sheets of Fe in tetrahedra, r²SCAN gives moments that are too large, and often a gap. Real crystals with such sheets are mostly metals, with smaller moments or, as in FeSe and LiFeAs, no magnetic order.", "r²SCAN can give a metal moments that are too large, or that the real one lacks, and can choose the wrong order."], "caution": "The crystal's structure or ground state is in some doubt; see the notes after the results.", "values": {"surface_energy_J_per_m2": 0.71, "work_function_eV": 3.78, "tensile_surface_stress_averaged_over_directions_N_per_m": 0.7, "outer_atoms_move_out_from_slab_middle_A": {"Fe": -0.32}, "moment_within_spheres_of_topmost_atoms_μB": {"Fe": 2.93}, "their_moment_within_spheres_in_the_crystal_μB": {"Fe": 2.86}}, "structure": {"cell": {"a": 3.973, "c": 12.663}, "sites": [["Sr", "2a", 0, 0, 0], ["Fe", "4d", 0, 0.5, 0.25], ["As", "4e", 0, 0, 0.3611]], "relaxed_in": "r²SCAN", "starting_structure": "a measured one from the Crystallography Open Database", "slab": {"atoms": 40, "thickness_A": 11.6, "surface_cell": {"a": 7.95, "b": 8.86, "gamma": 78.6}}}, "ground_state": {"method": "r²SCAN", "program": "dft", "energy_above_hull_meV_per_atom": 0, "magnetic_order": "antiferromagnetic"}, "notes_on_the_results": {"notes": ["The remaining notes are on the crystal's structure and ground state.", "In its magnetic order, a distortion strains the crystal by up to 2.1%, which is averaged out in the structure that is given."]}, "run_times": {"this_property": ["The learned potential PET-OMat, first guess at the structure, which DFT may not use (10 atoms): 15 s on 4 vCPUs (Intel Xeon).", "The learned potential PET-OMat, screening and relaxations of candidate slabs, 3 runs (at most 96 atoms): from 72 s (1 face) to 4.1 min (12 faces) on 16 vCPUs, summing to 6.8 min.", "r²SCAN relaxation in a fixed cell, 4 runs (spin-polarised, cell with vacuum): from 40 s (20 atoms, 49 k-points, 5 steps) to 4.1 min (30 atoms, 30 k-points, 7 steps) on 16 vCPUs, summing to 7.6 min.", "r²SCAN single point, 7 runs (spin-polarised): from 28 s (10 atoms, 1,100 k-points) to 2.0 min (30 atoms, 56 k-points, cell with vacuum) on 16 vCPUs (AMD EPYC), summing to 7.0 min.", "r²SCAN single point with band energies (20 atoms, 100 k-points, bands at 28 k-points, spin-polarised, cell with vacuum): 95 s on 16 vCPUs (AMD EPYC).", "Together these used 6.1 vCPU-hours.", "These runs were for 4 cuts of its faces together."]}}